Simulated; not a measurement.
{"formula": "Y3ZnGa3Sn2", "space_group": "P-62m", "property": "relaxed structure and formation energy", "method": {"name": "r²SCAN", "program": "dft", "known_error": "On alloys and other crystals with few anions or none in our tests, it missed measured formation enthalpies by 0.05 eV per atom and volumes by 1.5% on average. Its competing phases and elements may have used any of our builds. Put on one zero, their energies agreed within 0.13 meV per atom in nine of ten, but about one magnetic run in fifty ended in another state."}, "notes": ["A learned potential took the relaxation's first steps, and DFT finished it. No distortion of lower symmetry was looked for, except any that an order of spins or orbitals brings, so the crystal may be unstable against one.", "The values with spin–orbit coupling rest on a further run, with no atom moved. All the others leave it out.", "The hull is built from a list of measured and predicted phases of these elements, in the same method. Most of those were relaxed by a learned potential and then loosely by DFT, which in a few left the potential's cell as it was.", "In our tests the cohesive energies of 22 transition metals missed by 0.4 eV per atom on average, and a compound carries its elements' errors in proportion.", "The states at the Fermi level are averaged over about 0.1 eV.", "Our list of phases has no other structure of this formula, so none was compared.", "r²SCAN puts grey tin, the reference for Sn, about 0.1 eV per atom too far below white tin, the metal (against the real difference in Mehl et al., arXiv:2010.07168). So a metal's formation energy can be about 0.1 eV too high for each Sn atom, as our fit to measured intermetallics also finds, with a wide scatter. That changes its energy above the hull only where elemental Sn is a competing phase."], "values": {"formation_energy_eV_per_atom": -0.583, "energy_above_hull_meV_per_atom": 139, "cohesive_energy_eV_per_atom": 3.79, "band_gap_eV": 0.0, "states_at_fermi_level_per_eV_per_atom": 0.37, "unenhanced_sommerfeld_coefficient_mJ_per_K2_per_mol_of_atoms": 0.88, "density_g_per_cm3": 6.47, "volume_Å3_per_atom": 22.21, "magnetic_order": "none", "formation_energy_with_spin_orbit_eV_per_atom": -0.584, "band_gap_with_spin_orbit_eV": 0.0, "states_at_fermi_level_with_spin_orbit_per_eV_per_atom": 0.37, "dimensions_of_bonding": 3, "is_polar": false, "nearest_neighbours_Å": {"Zn–Ga": 2.74, "Y–Zn": 2.81, "Ga–Sn": 2.89}, "neighbours": {"Y": "1 Zn at 2.81 Å, 4 Sn at 3.13 Å and 6 Ga (4 at 3.24 and 2 at 3.54 Å)", "Zn": "6 Ga at 2.74 Å and 3 Y at 2.81 Å", "Ga": "2 Zn at 2.74 Å, 2 Sn at 2.89 Å, 2 Ga at 3.02 Å and 6 Y (4 at 3.24 and 2 at 3.54 Å)", "Sn": "3 Ga at 2.89 Å and 6 Y at 3.13 Å"}, "shortest_distances_of_other_pairs_Å": {"Y–Y": 4.0}, "lowest_mixture_of_other_formulas": [{"formula": "YGa2", "space_group": "P6/mmm", "share_of_atoms": 0.5, "formation_energy_eV_per_atom": -0.773, "structure_is_from": "the Materials Project"}, {"formula": "YZnSn", "space_group": "P6_3/mmc", "share_of_atoms": 0.333, "formation_energy_eV_per_atom": -0.685, "structure_is_from": "the Materials Project"}, {"formula": "YSn2", "space_group": "Cmcm", "share_of_atoms": 0.167, "formation_energy_eV_per_atom": -0.639, "structure_is_from": "the Materials Project"}], "energy_above_that_mixture_meV_per_atom": 139}, "structure": {"cell": {"a": 7.386, "c": 4.232}, "sites": [["Y", "3f", 0.3803, 0, 0], ["Zn", "1a", 0, 0, 0], ["Ga", "3g", 0.7643, 0, 0.5], ["Sn", "2d", "1/3", "2/3", 0.5]], "relaxed_in": "r²SCAN", "before_relaxation": {"source": "a calculated one from the Alexandria database", "space_group": "P-62m", "cell": {"a": 7.43, "c": 4.257}, "sites": [["Y", "3f", 0.3809, 0, 0], ["Zn", "1a", 0, 0, 0], ["Ga", "3g", 0.7617, 0, 0.5], ["Sn", "2d", "1/3", "2/3", 0.5]]}}, "notes_on_the_results": {"notes": ["The formation energy is relative to hcp Y (ferromagnetic in r²SCAN, unlike the real metal; the moments lower that metal by about 40 meV per Y atom), hcp Zn, α-Ga and grey Sn.", "No lower state came from starting with parallel or opposed spins."]}, "run_times": {"relaxation_and_ground_state": ["The learned potential PET-MAD, first guess at the structure, which DFT may not use (9 atoms): 19 s on 4 vCPUs (AMD EPYC).", "r²SCAN single point, 10 runs (9 atoms): from 13 s (225 k-points, light settings) to 48 s (225 k-points, spin-polarised, light settings) on 4 vCPUs (Intel Xeon), summing to 4.1 min.", "r²SCAN single point, 4 runs (18 atoms, spin-polarised, light settings): from 6 s (5×5×5 k-mesh) to 11 s (162 k-points) on 16 vCPUs (AMD EPYC), summing to 35 s.", "r²SCAN relaxation (9 atoms, 225 k-points, 5 steps): 30 s on 4 vCPUs (Intel Xeon).", "r²SCAN single point with band energies (9 atoms, 243 k-points, bands at 120 k-points): 6 s on 16 vCPUs (AMD EPYC).", "r²SCAN single point with density of states (9 atoms, 112 k-points, 896-point k-mesh for the density of states): 30 s on 4 vCPUs (Intel Xeon).", "r²SCAN+SOC single point with density of states (9 atoms, 112 k-points, 896-point k-mesh for the density of states): 31 s on 16 vCPUs (Intel Xeon).", "Together these used 41 vCPU-minutes."]}}